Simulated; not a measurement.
{"formula": "Al2O3", "space_group": "R-3c", "property": "point defect", "of": {"defect": "Sc on Al's site"}, "method": {"name": "HSE06 supercell at one k-point, with the atoms relaxed from where r²SCAN left them after a search in PBEsol, and corrected for its size, with r²SCAN's changes of energy in a larger supercell of 190 atoms", "program": "VASP 6.6.1, with our DFT code for the band gap and the permittivities, and pydefect 0.10.1 for the correction", "known_error": "This sort of defect wasn't checked systematically, but donors' levels deeper than 0.1 eV were 0.3 eV from measured ones on average, and anion vacancies' 0.5 eV; those tests had no larger supercell and no relaxation in the hybrid. This method failed a later check on 3d metals on a host atom's site, though it would have passed without the cases in Ge. It missed 10 of 29 measured levels, and we allowed at most a fifth. With each missed one put at a band edge, it was off by 22% of the gap on average, and a guess of mid-gap by 22%. That leaves out 16 more, which it hadn't settled or hadn't been run for. Of the 14 in hosts other than Ge it missed 1, and was off by 9%, against that guess's 22%."}, "notes": ["Charges from +2 to −4 were calculated, in a supercell of 80 atoms whose images lie 9.5 Å apart. There, at one mean-value k-point, away from Γ, VASP relaxed 36 defect structures with PBEsol, and then, with r²SCAN, the best at each charge that the defect held. A relaxation stops, often at its first step in the second functional, once it is predicted to gain under 4 meV more in the first or 8 meV in the second, and that gain is counted. One that runs out of steps may have up to 50 meV left. The size correction (after Kumagai and Oba) uses a static permittivity of 9.3 to 11.3 by axis.", "An electron that might trap itself beside it wasn't sought.", "The remaining notes are on the crystal's structure and ground state.", "The gap in r²SCAN is typically 20 to 30% too narrow, by our tests."], "caution": "Some of these results are doubtful; see the notes after them.", "structure": {"cell": {"a": 4.759, "c": 12.995}, "sites": [["Al", "12c", 0, 0, 0.1481], ["O", "18e", 0.3064, 0, 0.25]], "relaxed_in": "r²SCAN", "starting_structure": "a measured one from the Crystallography Open Database"}, "values": {"stable_charges": null, "transition_levels": null}, "ground_state": {"method": "r²SCAN", "program": "our DFT code", "energy_above_hull_meV_per_atom": 0, "magnetic_order": "none"}, "notes_on_the_results": {"notes": ["VASP then relaxed the perfect cell and seven of the defect's structures in HSE06, on the same lattice. The perfect cell's atoms hardly moved. The valence-band top is the perfect cell's highest level, moved by r²SCAN's step from its k-point to the true top, and the gap of 8.1 eV is HSE06's by our DFT code.", "With r²SCAN, VASP also relaxed the states that are stable or nearly so in a larger supercell, of 190 atoms whose images lie 12.7 Å apart, and corrected them likewise. That changed their energies by +0.04 eV at +1, −0.03 eV at 0, −0.08 eV at −1 and +0.04 eV at −2. HSE06 wasn't run in that cell, and its energies at those charges are given the same changes.", "Its levels in HSE06 aren't settled, since the study in r²SCAN, with self-interaction taken out, traps a hole on it, and the hybrid binds it less than that study does, and by under 0.6 eV if at all, starting from a structure from that study.", "Counting from the valence-band top, the study from r²SCAN's energies, in the same gap, has (+1/0) at 0.94 eV; (0/−1) at 7.78 eV. That study's energy at a charge of +1 isn't plain r²SCAN's, whose self-interaction tends to spread a carrier. The trapped hole's energy is taken from its orbital, as calculated in the same structure without that carrier. Not all of that study's levels are settled.", "These further numbers aren't settled. By HSE06's own states, at +2, +1, 0, −1, −2, −3 and −4, (+1/0) lies 0.16 eV above the valence-band top, and (0/−1) lies 0.40 eV below the conduction-band bottom.", "This defect has settled charges or levels only in r²SCAN, so no other functional confirms them.", "Across a series of dopants on Al's site in this crystal, r²SCAN, HSE06 and DD-RSH-CAM agree on the trend of the levels that all three give as values. Among 5 dopants, 13 pairs of those levels have the same charges and lie at least 5% of the gap apart in some functional, and all three put 13 of these pairs in the same order. That leaves out any level that one of them doesn't settle, on which they may agree less. On whether a dopant can turn positive, negative, both or neither anywhere in the gap, they agree for 6 of the 6 whose stable charges all three give."]}, "run_times": {"this_property": ["Our DFT code, r²SCAN single point (10 atoms, 100 k-points): 6 s on 4 vCPUs (Intel Xeon).", "Our DFT code, HSE06 single point with band energies (10 atoms, 4×4×4 k-mesh, bands at 1 k-point): 9 s on 16 vCPUs (AMD EPYC).", "Our DFT code, r²SCAN single point with band energies (10 atoms, 6×6×6 k-mesh, bands at 4 k-points): 5 s on 4 vCPUs (Intel Xeon).", "Our DFT code, r²SCAN DFPT Γ-point phonons, permittivity and Born charges with their ground state (10 atoms, 100 k-points, further k-points of its own for the field's response): 9 s on 16 vCPUs (AMD EPYC).", "pydefect, finite-size charge corrections, 51 runs: 1 to 3 s each on 4 vCPUs (AMD EPYC), summing to 2.0 min.", "Its runs, timed or not, include those on the perfect crystal, and the semilocal search for the defect's structures."]}}